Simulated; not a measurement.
{"formula": "Sr3Cu4As4", "space_group": "P-3m1", "property": "orbital make-up of the electronic states", "method": {"name": "r²SCAN, with Löwdin's projections of the states", "program": "our DFT code", "known_error": "In our tests on 61 crystals, our DFT code and VASP agreed within 0.05 eV on a centre and 1 point on a share nine times in ten, but another choice of orbitals often changes a share by 10 to 60% of itself, and typically moves a centre by 0.1 eV, or by 0.3 for an early metal's d and 0.7 for a metal's p."}, "notes": ["Our DFT code projects the states on free atoms' orbitals, made orthogonal by Löwdin's method, and our own script averages over energy, so counts and shares are approximate.", "A shell's centre is the mean energy of the middle 80% of its filled states, over all its element's atoms, and its marks are the means around their 10% and 90% points. Its count includes its share of the bonds, so a formally empty shell has one too.", "Energies are from the Fermi level, and states are counted down to −12 eV, or −17 for As 4s and As 4p. A shell may have gaps between its marks, so its centre is a mean and needn't be a level. Weight in a distant band can pull a mark far out, and the centre too.", "Densities of states are of both spins, and are converged to about 5%, except beside narrow peaks and in dips. Those at the Fermi level are averaged over about 0.1 eV, so beside a steep edge they take in its tail.", "The rest of the states lies in shells that aren't named, such as most elements' outer s, or in no orbital, as between the atoms. Most metals' empty p shells aren't projected on, so their neighbours' counts and shares take in part of that weight.", "The empty d shell of Sr is projected on for the shares, and not for the counts.", "The d shell of Sr is wide enough to take in part of the neighbours' states, so its weight at the Fermi level can be too high."], "structure": {"cell": {"a": 4.175, "c": 15.713}, "sites": [["Sr", "1a", 0, 0, 0], ["Sr", "2c", 0, 0, 0.2802], ["Cu", "2d", "1/3", "2/3", 0.141], ["Cu", "2d", "1/3", "2/3", 0.5577], ["As", "2d", "1/3", "2/3", 0.4052], ["As", "2d", "1/3", "2/3", 0.862]], "relaxed_in": "r²SCAN", "starting_structure": "a calculated one from the Open Quantum Materials Database"}, "values": {"filled_shells": {"Cu 3d": {"electrons_per_atom": 9.7, "centre_eV": -2.93, "lower_mark_eV": -3.8, "upper_mark_eV": -1.8}, "As 4s": {"electrons_per_atom": 1.7, "centre_eV": -10.91, "lower_mark_eV": -11.4, "upper_mark_eV": -7.5}, "As 4p": {"electrons_per_atom": 4.5, "centre_eV": -2.74, "lower_mark_eV": -4.8, "upper_mark_eV": -0.6}}, "states_at_the_fermi_level_per_eV_per_atom": 0.42, "mean_states_per_eV_per_atom_in_ranges_from_the_fermi_level": {"−1.5 to 0 eV": 0.56, "−0.3 to 0 eV": 0.41, "0 to 0.3 eV": 0.34, "0 to 1.5 eV": 0.2}, "shares_at_the_fermi_level_percent": {"As 4p": 56, "Cu 3d": 25, "Sr 4d": 14, "As 4s": 1, "the rest": 5}, "states_at_the_fermi_level_per_eV_per_atom_of_its_element": {"Sr 4d": 0.21, "Cu 3d": 0.28, "As 4s": 0.016, "As 4p": 0.64}}, "ground_state": {"method": "r²SCAN", "program": "our DFT code", "energy_above_hull_meV_per_atom": 46, "magnetic_order": "none"}, "notes_on_the_results": {"notes": ["Within 1.5 eV of the Fermi level the density of states, per eV and atom and averaged over about 0.1 eV, is highest (1.06) at −1.25 eV. Within 1.5 eV of the Fermi level it is lowest (0.092) at +0.70 eV."]}, "run_times": {"this_property": ["Our DFT code, r²SCAN single point with density of states, 2 runs (11 atoms, 300 k-points, 1,620-point k-mesh for the density of states): 25 to 26 s each on 16 vCPUs (AMD EPYC).", "Of these, the runs added for the analysis of the shells (methods run: r²SCAN) used 6.7 vCPU-minutes.", "Of these, the runs added for the analysis of the Fermi level (methods run: r²SCAN) used 6.9 vCPU-minutes.", "A calculation may also rest on runs that weren't added for it."]}}